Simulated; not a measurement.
{"formula": "GdH3", "space_group": "P6_3/mmc", "property": "relaxed structure and formation energy", "method": {"name": "r²SCAN", "program": "dft", "known_error": "On compounds other than oxides and halides in our tests, it missed measured formation enthalpies by 0.06 eV per atom and volumes by 1.6% on average. Its competing phases and elements may have used one too. Put on one zero, their energies agreed within 0.13 meV per atom in nine of ten, but about one magnetic run in fifty ended in another state."}, "notes": ["A learned potential took the relaxation's first steps, and DFT finished it. No distortion of lower symmetry was looked for, except any that an order of spins or orbitals brings, so the crystal may be unstable against one.", "The hull is built from a list of measured and predicted phases of these elements, in the same method. Most of those were relaxed by a learned potential and then loosely by DFT, which in a few left the potential's cell as it was.", "The formation energy leaves out zero-point energy, which matters with so much hydrogen.", "A label such as H1 counts that element's sites, in the structure's order.", "The formation energy is relative to ferromagnetic hcp Gd and H₂ molecules.", "A real form can lie above another if it is made at high pressure or temperature. DFT can also misrank two forms, as r²SCAN puts rutile above anatase, and hcp Co above bcc.", "Its gap is called direct or indirect in the zone of the magnetic cell, which is 4 times as large as the crystal's primitive cell and folds its bands.", "r²SCAN can choose the wrong magnetic order, or give one to a crystal that really has none."], "caution": "Some of these results are doubtful; see the notes after them.", "structure": {"cell": {"a": 3.72, "c": 6.701}, "sites": [["Gd", "2c", "1/3", "2/3", 0.25], ["H", "2b", 0, 0, 0.25], ["H", "4f", "1/3", "2/3", 0.5931]], "relaxed_in": "r²SCAN", "before_relaxation": {"source": "a calculated one from the Materials Project", "space_group": "P6_3/mmc", "cell": {"a": 3.722, "c": 6.708}, "sites": [["Gd", "2c", "1/3", "2/3", 0.25], ["H", "2b", 0, 0, 0.25], ["H", "4f", "1/3", "2/3", 0.5935]]}}, "values": {"formation_energy_eV_per_atom": -0.667, "energy_above_hull_meV_per_atom": 6, "cohesive_energy_eV_per_atom": 3.42, "band_gap_eV": 0.06, "gap_is_direct": false, "least_direct_gap_eV": 0.37, "density_g_per_cm3": 6.63, "volume_Å3_per_atom": 10.04, "magnetic_order": "antiferromagnetic", "kind_of_order_is_decided_in_this_method": false, "net_moment_μB_per_formula_unit": 0.0, "dimensions_of_bonding": 3, "is_polar": false, "nearest_neighbours_Å": {"H–H": 2.1, "Gd–H": 2.15}, "neighbours": {"Gd": "11 H (3 at 2.15, 2 at 2.30 and 6 at 2.39 Å) and 6 Gd at 3.72 Å", "H1": "3 Gd at 2.15 Å", "H2": "1 H at 2.10 Å and 4 Gd (1 at 2.30 and 3 at 2.39 Å)"}, "lowest_mixture_of_other_formulas": [{"formula": "Gd4H11", "space_group": "I4/mmm", "share_of_atoms": 0.938, "formation_energy_eV_per_atom": -0.657, "structure_is_by_analogy": true}, {"formula": "H2", "share_of_atoms": 0.062}], "energy_above_that_mixture_meV_per_atom": -52}, "measured": ["Measured on GdH3 (P-3c1): density 6.57 g/cm³.", "Measured on GdH3 (hexagonal): density 6.57 g/cm³.", "Measured on GdH3 (P-3c1): optical gap 2.55 eV (at an unstated temperature, by optical transmission, on a film).", "Measured on GdH3 (P-3c1): volume 10.13 Å³/atom (diffraction)."], "notes_on_the_results": {"notes": ["The lowest orders that were compared lie within 1 meV per magnetic atom of each other, so in this method the crystal would order only below about 10 K, if at all, unless other pairs of spins couple more strongly.", "Through its 11 H, Gd shares faces with 6 Gd, and edges with 6 Gd.", "The crystal lies 6 meV per atom above another structure of this formula, a measured one (COD 1520968) in space group P-3c1. That structure has a formation energy of −0.674 eV per atom and 10.0 Å³ per atom, and is listed with 24 atoms in its primitive cell. On its own mesh of k-points, that structure's gap is 0.3 eV in r²SCAN (a full calculation may find another magnetic order, and a gap that differs by about 1 eV).", "The relaxed crystal is itself among the listed phases, one from the Materials Project, and the Materials Project or the COD lists a sample in its space group.", "The magnetic order is undecided, since the lowest states are too close to rank with confidence.", "In r²SCAN, a gap as narrow as this crystal's is often half the real one, or less."]}, "run_times": {"relaxation_and_ground_state": ["r²SCAN single point, 7 runs (8 atoms, spin-polarised): from 9 s (144 k-points) to 28 s (726 k-points, light settings) on 4 vCPUs (AMD EPYC), summing to 2.0 min.", "r²SCAN single point, 8 runs (spin-polarised): from 6 s (16 atoms, 363 k-points, light settings) to 26 s (32 atoms, 384 k-points) on 16 vCPUs (AMD EPYC), summing to 1.8 min.", "r²SCAN relaxation (8 atoms, 600 k-points, spin-polarised, 6 steps): 7 s on 16 vCPUs (AMD EPYC).", "r²SCAN single point with band energies, 2 runs (32 atoms, 384 k-points, spin-polarised): 31 s (bands at 27 k-points) and 53 s (bands at 147 k-points) on 16 vCPUs (AMD EPYC).", "Together these used 61 vCPU-minutes."]}}